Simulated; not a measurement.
{"formula": "ZnS", "space_group": "P6_3mc", "property": "relaxed structure and ground state", "method": {"name": "r²SCAN+rVV10", "program": "dft", "in_general": "The crystal is relaxed with density functional theory in a plane-wave PAW code, using r²SCAN+rVV10, with spin. That is r²SCAN, a meta-GGA functional, with the nonlocal rVV10 term for dispersion forces. DFT starts from a learned potential's guess (PET-MAD or PET-OMat) where that lies near the starting structure, and from the starting structure too where the guess goes far. A few collinear magnetic orders are tried wherever a moment survives, and the relaxation keeps the starting symmetry unless such an order lowers it. All this is at 0 K, for perfectly ordered crystals, without zero-point energy, spin–orbit coupling or a Hubbard U."}, "values": {"volume_Å3_per_atom": 19.36, "density_g_per_cm3": 4.18, "formation_energy_eV_per_atom": -0.971, "cohesive_energy_eV_per_atom": 3.35, "band_gap_eV": 2.78, "least_direct_gap_eV": 2.78, "magnetic_order": "none"}, "structure": {"cell": {"a": 3.791, "c": 6.223}, "sites": [["Zn", "2b", "1/3", "2/3", 0], ["S", "2b", "1/3", "2/3", 0.3741]], "relaxed_in": "r²SCAN+rVV10", "starting_structure": "a measured one from the Crystallography Open Database", "before_relaxation": {"space_group": "P6_3mc", "cell": {"a": 3.823, "c": 6.261}, "sites": [["Zn", "2b", "1/3", "2/3", 0], ["S", "2b", "1/3", "2/3", 0.3748]]}}, "measured": ["Measured at an unlisted temperature: a = 3.823 Å and c = 6.261 Å (Kisi and Elcombe, Acta Crystallographica C, 1989; COD 1100044). The relaxed volume is 2.3% smaller. In the measured cell, the relaxed fractional coordinates put every atom within 0.01 Å of its measured place."], "notes_on_the_results": {"notes": ["Relaxed ZnS: space group P6_3mc, 4 atoms in the primitive cell, 19.36 Å³ per atom, 4.18 g/cm³", "Neighbours: Zn has 4 S (3 at 2.32 and 1 at 2.33 Å) [ZnS₄ tetrahedron]. S has 4 Zn (3 at 2.32 and 1 at 2.33 Å). The shortest Zn–Zn distance is 3.79 Å.", "Formation energy: −0.971 eV per atom, from hcp Zn (space group P6_3/mmc) and orthorhombic S₈ (space group Fddd).", "Magnetism: no moments survive from a start with parallel spins.", "Band gap (r²SCAN+rVV10): 2.78 eV, direct, at Γ."]}, "run_times": {"this_calculation": ["r²SCAN+rVV10 single point, 2 runs (4 atoms): 6 s (600 k-points) and 10 s (144 k-points, spin-polarised) on 4 vCPUs (Intel Xeon).", "r²SCAN+rVV10 relaxation (4 atoms, 144 k-points, 4 steps): 47 s on 4 vCPUs (Intel Xeon).", "r²SCAN+rVV10 single point with band energies, 2 runs (4 atoms, 144 k-points): 14 s (bands at 3 k-points) and 20 s (bands at 88 k-points) on 4 vCPUs (Intel Xeon).", "Together these used 6.5 vCPU-minutes."]}}